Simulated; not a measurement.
{"formula": "K2C3O3N3H", "space_group": "Cmcm", "property": "electric field gradients and quadrupole couplings", "method": {"name": "r²SCAN", "program": "dft", "known_error": "In our tests on 74 crystals, 83 quadrupole couplings of various elements lay typically 10% from the measured ones, and within 25% four times in five, though small ones can be far off."}, "notes": ["The gradients are for atoms at rest. Vzz is the tensor's principal value of largest size. A coupling is the size of eQVzz/h, for the isotope's tabulated quadrupole moment Q (Stone, IAEA, INDC(NDS)-0833, 2021). A site's number counts its element's sites in the structure's order.", "Our tests had no ²H, and no ¹⁴N in a molecule. Where water or a CH₃, NH₃ or NH₄ group turns, a measured coupling is an average, and can be far smaller.", "The remaining notes are on the crystal's structure and ground state.", "The gap in r²SCAN is typically 20 to 30% too narrow, by our tests."], "caution": "Some of these results are doubtful; see the notes after them.", "structure": {"cell": {"a": 13.087, "b": 6.631, "c": 6.84}, "sites": [["K", "8e", 0.177, 0, 0], ["C", "4c", 0, 0.2455, 0.25], ["C", "8g", 0.0926, 0.5415, 0.25], ["O", "4c", 0, 0.0535, 0.25], ["O", "8g", 0.1726, 0.6467, 0.25], ["N", "4c", 0, 0.6402, 0.25], ["N", "8g", 0.0926, 0.3396, 0.25], ["H", "4c", 0, 0.794, 0.25]], "relaxed_in": "r²SCAN", "starting_structure": "a measured one from the Crystallography Open Database"}, "values": {"sites": {"K": {"Vzz_1e21_V_per_m2": 0.9, "asymmetry": 0.56, "isotope": "39K", "quadrupole_coupling_size_MHz": 1.31, "highest_NQR_line_MHz": 0.689}, "C1": {"Vzz_1e21_V_per_m2": 3.15, "asymmetry": 0.01}, "C2": {"Vzz_1e21_V_per_m2": 2.92, "asymmetry": 0.68}, "O1": {"Vzz_1e21_V_per_m2": -13.1, "asymmetry": 0.82, "isotope": "17O", "quadrupole_coupling_size_MHz": 8.09, "highest_NQR_line_MHz": 2.21}, "O2": {"Vzz_1e21_V_per_m2": -12.7, "asymmetry": 0.81, "isotope": "17O", "quadrupole_coupling_size_MHz": 7.86, "highest_NQR_line_MHz": 2.15}, "N1": {"Vzz_1e21_V_per_m2": -6.23, "asymmetry": 0.28, "Vzz_axis": "along c", "isotope": "14N", "quadrupole_coupling_size_MHz": 3.08, "highest_NQR_line_MHz": 2.53}, "N2": {"Vzz_1e21_V_per_m2": -5.65, "asymmetry": 1.0, "isotope": "14N", "quadrupole_coupling_size_MHz": 2.79, "highest_NQR_line_MHz": 2.79}, "H": {"Vzz_1e21_V_per_m2": 2.98, "asymmetry": 0.17, "isotope": "2H", "quadrupole_coupling_size_MHz": 0.206, "highest_NQR_line_MHz": 0.164}}}, "ground_state": {"method": "r²SCAN", "program": "dft", "energy_above_hull_meV_per_atom": 0, "magnetic_order": "none"}, "notes_on_the_results": {"notes": ["By Löwdin's projections, N1's p orbital along the axis of Vzz holds 1.59 electrons, and the two across it 1.26 each on average; N2's p orbital along the axis of Vzz holds 1.58 electrons, and the two across it 1.26 each on average. These counts move charge from anions to cations, so they compare only between sites with like neighbours, and to about 0.03 electron. In our tests such counts followed large changes of a gradient, but not always those of about 10%.", "Where the asymmetry is near 1, Vzz's sign and axis say little."]}, "run_times": {"this_property": ["r²SCAN single point with electric field gradients (24 atoms, 144 k-points): 6 s on 16 vCPUs (AMD EPYC).", "r²SCAN single point (24 atoms, 144 k-points): 11 s on 16 vCPUs (AMD EPYC).", "Together these used 4.5 vCPU-minutes."]}}